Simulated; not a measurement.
{"formula": "MgGaVO4", "space_group": "P4_122", "property": "magnetocrystalline anisotropy and orbital moments", "method": {"name": "r²SCAN with spin–orbit coupling, in the projected form, by second variation, without the spins' canting", "program": "dft", "known_error": "Our tests hardly cover such a crystal, and so don't give its error. r²SCAN has no unique form for spins that can tilt. On 60 random magnets with small cells, in the DFT code but with older PAW data and coarser k-meshes, the spin–orbit part in its multicollinear form, which we trust less, differed from the projected form's by a median of 21%, and had the other sign for 6."}, "notes": ["These values belong to the calculated collinear order, which may well not be the real one, and another order would have others.", "Spin–orbit coupling is added to the collinear state by second variation. In r²SCAN the spin moments within atomic spheres are V ±1.48 μB. This calculation leaves out the U, so its moments and gap differ from the ground state's. Without spin–orbit coupling, and on a rough k-mesh, the gap is about 0.9 eV.", "The anisotropy is for 0 K, and includes the dipolar energy. We haven't tested the orbital moments against measurements.", "The remaining notes are on the crystal's structure and ground state.", "In our tests on oxides, the gap in r²SCAN with a U missed measured ones by 0.5 eV on average, and was about as often too wide as too narrow.", "r²SCAN+U can choose the wrong magnetic order, or give one to a crystal that really has none."], "caution": "Some of these results are doubtful; see the notes after them.", "values": {"anisotropy_constant_MJ_per_m3": -0.24, "anisotropy_energy_meV_per_magnetic_atom": -0.11, "easy_plane_at_right_angles_to": "c", "direction_is_clear_of_the_known_error": null, "orbital_moments_μB": {"spins along c": {"V": -0.011}, "spins along a": {"V": -0.034}}}, "structure": {"cell": {"a": 5.863, "c": 8.391}, "sites": [["Mg", "4a", 0, 0.2485, 0], ["Ga", "4c", 0.2486, 0.2486, 0.375], ["V", "4b", 0.5, 0.2501, 0], ["O", "8d", 0.0127, 0.2567, 0.7522], ["O", "8d", 0.2555, 0.4904, 0.9956]], "relaxed_in": "r²SCAN+U (U = 1 eV on V)", "starting_structure": "a calculated one from the Open Quantum Materials Database"}, "ground_state": {"method": "r²SCAN+U", "program": "dft", "energy_above_hull_meV_per_atom": 0, "magnetic_order": "antiferromagnetic"}, "notes_on_the_results": {"notes": ["In the calculated order, spins are opposed in all of the V–V pairs at 2.95 Å. The real crystal's pattern can be another.", "These values may be far off, even in sign, since it is an insulator whose V has 2 of one spin's d orbitals, and none of the other's, over 80% full.", "The spins come out lying in the plane at right angles to c. Along c they cost 0.109 meV per magnetic atom more, so K = −0.243 MJ/m³. In our tests on insulators semilocal functionals have missed by as much as this K, so which direction is easiest is in some doubt.", "In meV per magnetic atom, the energy along a less that along c is made of −0.109 from spin–orbit coupling in second variation and −0.001 from the dipolar fields between the atoms (without a sample's shape). Half the change in each element's spin–orbit energy is Mg +0.000, Ga +0.001, V −0.106, O −0.004. That splits what two elements cause together equally between them, and would add up to the first part if second order were exact.", "Orbital moments are means over a site's atoms, projected on orthogonalised (Löwdin) atomic orbitals, in second variation, and positive where parallel to the atom's spin.", "The dipolar part is summed over the spin density of the run without spin–orbit coupling. It leaves out each atom's field on itself, taking an atom to be all the points that lie nearest to it. With touching spheres as the atoms, it would be +0.001 meV per magnetic atom, in place of −0.001.", "In its projected form, r²SCAN sees the spin density only along the direction that is being tested, so a tilt of the spins away from that direction has no exchange field. Symmetry lets the spins cant when they lie along some of these directions. The projected form leaves out the energy of that canting, which can exceed the whole anisotropy, and reverse its sign. Second variation in the multicollinear form, which includes canting but can also give an ion a false anisotropy, above all one of spin ½, would make the whole energy along a less that along c +0.002 meV per magnetic atom, in place of −0.109, and c the easiest direction.", "The finest k-mesh has 512 points, with a smearing of 0.05 eV. The directions are compared by their free energies at that smearing. The PAW data and the cutoff, of 594 eV, are the defaults of the DFT code."]}, "run_times": {"this_property": ["r²SCAN single point, 2 runs (28 atoms, spin-polarised): 18 s (32 k-points) and 25 s (64 k-points) on 8 vCPUs (Intel Xeon).", "NumPy and SciPy, dipolar sum over the spin density: 12 s on 8 vCPUs (Intel Xeon).", "r²SCAN single point with force-theorem magnetic anisotropy, continued from the converged state, 3 runs (28 atoms, 64 k-points, spin-polarised): from 80 s to 5.7 min (512-point k-mesh for the non-self-consistent bands) on 8 vCPUs (Intel Xeon), summing to 11 min.", "Together these used 98 vCPU-minutes."]}}